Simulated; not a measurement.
{"series": "Pt adatoms at steps of Zr", "what_changes": "the step", "about": "These values are gathered from the members' own records, and the series may have further members that aren't given here. A pair of members is compared in the methods that have both. The methods disagree on it if two put it in opposite orders, each by more than any stated margin, and it's otherwise too close to tell if one is within that margin. Signs are counted likewise. A percentage is null where the mean size is within the margin. Agreement between methods doesn't show that they're right.", "quantities": [{"quantity": "barrier for hopping along the step's foot, in eV", "methods_and_checks": ["Plane-wave PAW in the DFT code. Sites and paths were searched on a learned potential that was corrected to each member's first method, and were converged in every semilocal one, while any hybrid's values are single points. The steps lie only four to six rows apart, and wider terraces weren't tried. That, the slab's thinness and its k-mesh can each move a small value by a large part of itself. A barrier for hopping is the highest saddle on the lowest route that was found from the adatom's lowest site to a copy of it, less that site's energy. Against 5 measured barriers along steps, r²SCAN+rVV10's median error is 35% (0.27 eV), and against 10 measured Ehrlich–Schwoebel barriers it is 0.15 eV (120% of their mean size), with 0.68 eV the worst. PBEsol's are 39% and 136%, and RPBE's 30% and 98%. Always guessing the median measured value would err by 18% and 0.05 eV (44%), so both miss our marks. It was noticed afterwards that one measured descent probably counts from a trap at the step's brink. Counted so, r²SCAN+rVV10's median error falls to 0.10 eV (85%), which still misses. Real steps have kinks, at which descent can be easier."], "members": [{"member": "a B step (with a triangular microfacet) of Zr(0001)", "note": "Its own record lists a doubt.", "PBEsol": 0.126, "r²SCAN+rVV10": 0.168, "RPBE": 0.128}, {"member": "an A step (with a square microfacet) of Zr(0001)", "note": "Its own record lists a doubt.", "PBEsol": 0.511, "r²SCAN+rVV10": 0.609, "RPBE": 0.528}], "agreement": {"margin": 0.02, "all methods": {"on_each_member's_sign": {"agree": 2, "disagree": 0}, "on_each_pair's_order": {"agree": 1, "disagree": 0}}, "r²SCAN+rVV10 against PBEsol": {"on_each_member's_sign": {"agree": 2, "disagree": 0}, "on_each_pair's_order": {"agree": 1, "disagree": 0}, "mean_difference": 0.07, "mean_absolute_difference_as_percent_of_the_mean_size": 22.0, "mean_absolute_difference_in_changes_between_members_as_percent_of_their_mean_size": 14.5}, "RPBE against PBEsol": {"on_each_member's_sign": {"agree": 2, "disagree": 0}, "on_each_pair's_order": {"agree": 1, "disagree": 0}, "mean_difference": 0.0095, "mean_absolute_difference_as_percent_of_the_mean_size": 3.0, "mean_absolute_difference_in_changes_between_members_as_percent_of_their_mean_size": 3.9}}}, {"quantity": "Ehrlich–Schwoebel barrier, by a hop, in eV", "methods_and_checks": ["Plane-wave PAW in the DFT code. Sites and paths were searched on a learned potential that was corrected to each member's first method, and were converged in every semilocal one, while any hybrid's values are single points. The steps lie only four to six rows apart, and wider terraces weren't tried. That, the slab's thinness and its k-mesh can each move a small value by a large part of itself. An Ehrlich–Schwoebel barrier is the descent's saddle less that of the terrace's hop. Against 5 measured barriers along steps, r²SCAN+rVV10's median error is 35% (0.27 eV), and against 10 measured Ehrlich–Schwoebel barriers it is 0.15 eV (120% of their mean size), with 0.68 eV the worst. PBEsol's are 39% and 136%, and RPBE's 30% and 98%. Always guessing the median measured value would err by 18% and 0.05 eV (44%), so both miss our marks. It was noticed afterwards that one measured descent probably counts from a trap at the step's brink. Counted so, r²SCAN+rVV10's median error falls to 0.10 eV (85%), which still misses. Real steps have kinks, at which descent can be easier."], "members": [{"member": "a B step (with a triangular microfacet) of Zr(0001)", "note": "Its own record lists a doubt.", "PBEsol": 1.241, "r²SCAN+rVV10": 1.144, "RPBE": 1.027}, {"member": "an A step (with a square microfacet) of Zr(0001)", "note": "Its own record lists a doubt.", "PBEsol": 1.083, "r²SCAN+rVV10": 1.008, "RPBE": 0.875}], "agreement": {"margin": 0.02, "all methods": {"on_each_member's_sign": {"agree": 2, "disagree": 0}, "on_each_pair's_order": {"agree": 1, "disagree": 0}}, "r²SCAN+rVV10 against PBEsol": {"on_each_member's_sign": {"agree": 2, "disagree": 0}, "on_each_pair's_order": {"agree": 1, "disagree": 0}, "mean_difference": -0.086, "mean_absolute_difference_as_percent_of_the_mean_size": 7.4, "mean_absolute_difference_in_changes_between_members_as_percent_of_their_mean_size": 13.9}, "RPBE against PBEsol": {"on_each_member's_sign": {"agree": 2, "disagree": 0}, "on_each_pair's_order": {"agree": 1, "disagree": 0}, "mean_difference": -0.211, "mean_absolute_difference_as_percent_of_the_mean_size": 18.2, "mean_absolute_difference_in_changes_between_members_as_percent_of_their_mean_size": 3.8}}}, {"quantity": "Ehrlich–Schwoebel barrier, by exchange, in eV", "methods_and_checks": ["Plane-wave PAW in the DFT code. Sites and paths were searched on a learned potential that was corrected to each member's first method, and were converged in every semilocal one, while any hybrid's values are single points. The steps lie only four to six rows apart, and wider terraces weren't tried. That, the slab's thinness and its k-mesh can each move a small value by a large part of itself. An Ehrlich–Schwoebel barrier is the descent's saddle less that of the terrace's hop. Against 5 measured barriers along steps, r²SCAN+rVV10's median error is 35% (0.27 eV), and against 10 measured Ehrlich–Schwoebel barriers it is 0.15 eV (120% of their mean size), with 0.68 eV the worst. PBEsol's are 39% and 136%, and RPBE's 30% and 98%. Always guessing the median measured value would err by 18% and 0.05 eV (44%), so both miss our marks. It was noticed afterwards that one measured descent probably counts from a trap at the step's brink. Counted so, r²SCAN+rVV10's median error falls to 0.10 eV (85%), which still misses. Real steps have kinks, at which descent can be easier."], "members": [{"member": "a B step (with a triangular microfacet) of Zr(0001)", "note": "Its own record lists a doubt.", "PBEsol": 0.088, "r²SCAN+rVV10": 0.109, "RPBE": 0.245}, {"member": "an A step (with a square microfacet) of Zr(0001)", "note": "Its own record lists a doubt.", "PBEsol": -0.018, "r²SCAN+rVV10": 0.019, "RPBE": 0.299}], "agreement": {"margin": 0.02, "all methods": {"on_each_member's_sign": {"agree": 1, "disagree": 0, "too_close_to_tell": 1}, "on_each_pair's_order": {"agree": 0, "disagree": 1}}, "r²SCAN+rVV10 against PBEsol": {"on_each_member's_sign": {"agree": 1, "disagree": 0, "too_close_to_tell": 1}, "on_each_pair's_order": {"agree": 1, "disagree": 0}, "mean_difference": 0.029, "mean_absolute_difference_as_percent_of_the_mean_size": 54.7, "mean_absolute_difference_in_changes_between_members_as_percent_of_their_mean_size": 15.1}, "RPBE against PBEsol": {"on_each_member's_sign": {"agree": 1, "disagree": 0, "too_close_to_tell": 1}, "on_each_pair's_order": {"agree": 0, "disagree": 1}, "mean_difference": 0.237, "mean_absolute_difference_as_percent_of_the_mean_size": 447.2, "mean_absolute_difference_in_changes_between_members_as_percent_of_their_mean_size": 150.9}}}, {"quantity": "energy at the step's foot, from the terrace, in eV", "methods_and_checks": ["Plane-wave PAW in the DFT code. Sites and paths were searched on a learned potential that was corrected to each member's first method, and were converged in every semilocal one, while any hybrid's values are single points. The steps lie only four to six rows apart, and wider terraces weren't tried. That, the slab's thinness and its k-mesh can each move a small value by a large part of itself. It is negative where the step's foot binds the adatom more strongly than the terrace does. It wasn't checked against measurements."], "members": [{"member": "a B step (with a triangular microfacet) of Zr(0001)", "note": "Its own record lists a doubt.", "PBEsol": -0.358, "r²SCAN+rVV10": -0.466, "RPBE": -0.189}, {"member": "an A step (with a square microfacet) of Zr(0001)", "note": "Its own record lists a doubt.", "PBEsol": -0.569, "r²SCAN+rVV10": -0.693, "RPBE": -0.372}], "agreement": {"margin": 0.02, "all methods": {"on_each_member's_sign": {"agree": 2, "disagree": 0}, "on_each_pair's_order": {"agree": 1, "disagree": 0}}, "r²SCAN+rVV10 against PBEsol": {"on_each_member's_sign": {"agree": 2, "disagree": 0}, "on_each_pair's_order": {"agree": 1, "disagree": 0}, "mean_difference": -0.116, "mean_absolute_difference_as_percent_of_the_mean_size": 25.0, "mean_absolute_difference_in_changes_between_members_as_percent_of_their_mean_size": 7.6}, "RPBE against PBEsol": {"on_each_member's_sign": {"agree": 2, "disagree": 0}, "on_each_pair's_order": {"agree": 1, "disagree": 0}, "mean_difference": 0.183, "mean_absolute_difference_as_percent_of_the_mean_size": 39.5, "mean_absolute_difference_in_changes_between_members_as_percent_of_their_mean_size": 13.3}}}, {"quantity": "adsorption energy at the step's foot, in eV", "methods_and_checks": ["Plane-wave PAW in the DFT code. Sites and paths were searched on a learned potential that was corrected to each member's first method, and were converged in every semilocal one, while any hybrid's values are single points. The steps lie only four to six rows apart, and wider terraces weren't tried. That, the slab's thinness and its k-mesh can each move a small value by a large part of itself. An adsorption energy is from the clean slab and the free atom, and is negative where the atom binds. Against 26 measured adsorption energies of metal atoms, nearly all on metals, r²SCAN+rVV10's median error is 26% (0.53 eV; always guessing the measured median gives 15%), and it binds too strongly in 21. That misses our mark of 10%."], "members": [{"member": "a B step (with a triangular microfacet) of Zr(0001)", "note": "Its own record lists a doubt.", "PBEsol": -8.178, "r²SCAN+rVV10": -8.019, "RPBE": -6.89}, {"member": "an A step (with a square microfacet) of Zr(0001)", "note": "Its own record lists a doubt.", "PBEsol": -8.436, "r²SCAN+rVV10": -8.28, "RPBE": -7.118}], "agreement": {"margin": 0.02, "all methods": {"on_each_member's_sign": {"agree": 2, "disagree": 0}, "on_each_pair's_order": {"agree": 1, "disagree": 0}}, "r²SCAN+rVV10 against PBEsol": {"on_each_member's_sign": {"agree": 2, "disagree": 0}, "on_each_pair's_order": {"agree": 1, "disagree": 0}, "mean_difference": 0.158, "mean_absolute_difference_as_percent_of_the_mean_size": 1.9, "mean_absolute_difference_in_changes_between_members_as_percent_of_their_mean_size": 1.2}, "RPBE against PBEsol": {"on_each_member's_sign": {"agree": 2, "disagree": 0}, "on_each_pair's_order": {"agree": 1, "disagree": 0}, "mean_difference": 1.3, "mean_absolute_difference_as_percent_of_the_mean_size": 15.7, "mean_absolute_difference_in_changes_between_members_as_percent_of_their_mean_size": 11.6}}}]}